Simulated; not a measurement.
{"formula": "RhGe", "space_group": "Pnma", "property": "relaxed structure and ground state", "method": {"name": "r²SCAN0", "program": "dft", "in_general": "The crystal is relaxed with density functional theory in a plane-wave PAW code, using r²SCAN0, a hybrid of r²SCAN with a quarter of exact exchange, with spin. DFT starts from a learned potential's guess (PET-MAD or PET-OMat) where that lies near the starting structure, and from the starting structure too where the guess goes far. A few collinear magnetic orders are tried wherever a moment survives, and the relaxation keeps the starting symmetry unless such an order lowers it. All this is at 0 K, for perfectly ordered crystals, without zero-point energy, spin–orbit coupling, a Hubbard U or long-range dispersion forces. Here r²SCAN relaxes each crystal first and searches its magnetic orders. r²SCAN0 then relaxes it again on a coarser k-mesh, and its energy is corrected to the usual mesh by the change that r²SCAN shows between the two. In HSE06, where we tested it, that leaves an error of about 2 meV per atom in an insulator, and up to 20 in a metal. Where both functionals give a crystal no moments and a gap of over 0.15 eV, and r²SCAN shows that the coarser mesh displaces its structure, that is corrected in the same way."}, "notes": ["r²SCAN0 began from r²SCAN's result, and ran on a coarser k-mesh. Its energy is corrected to the usual mesh by the change that r²SCAN shows between the two, which in a metal leaves it uncertain by 5 to 20 meV per atom."], "values": {"volume_Å3_per_atom": 14.61, "density_g_per_cm3": 9.98, "formation_energy_eV_per_atom": -0.789, "band_gap_eV": 0.0, "magnetic_order": "none"}, "structure": {"cell": {"a": 5.64, "b": 3.221, "c": 6.432}, "sites": [["Rh", "4c", 0.0027, 0.25, 0.2038], ["Ge", "4c", 0.1915, 0.25, 0.5615]], "relaxed_in": "r²SCAN0", "starting_structure": "a measured one from the Crystallography Open Database", "before_relaxation": {"space_group": "Pnma", "cell": {"a": 5.7, "b": 3.25, "c": 6.48}, "sites": [["Rh", "4c", 0.007, 0.25, 0.202], ["Ge", "4c", 0.191, 0.25, 0.564]]}}, "measured": ["Measured at an unlisted temperature: a = 5.700 Å, b = 3.250 Å and c = 6.480 Å (Wyckoff, Crystal Structures, volume 1, 1963; COD 9008941). The relaxed volume is 2.7% smaller. In the measured cell, the relaxed fractional coordinates put every atom within 0.03 Å of its measured place."], "notes_on_the_results": {"notes": ["Relaxed RhGe: space group Pnma, 8 atoms in the primitive cell, 14.61 Å³ per atom, 9.98 g/cm³", "Neighbours: Rh has 6 Ge at 2.45 to 2.54 Å and 4 Rh (2 at 2.88 and 2 at 3.08 Å). Ge has 6 Rh at 2.45 to 2.54 Å and 2 Ge at 2.81 Å.", "Formation energy: −0.789 eV per atom, from fcc Rh (space group Fm-3m) and Ge (space group Fd-3m).", "Magnetism: no moments. No lower state with moments came from a search in r²SCAN, or from a start with high spins in r²SCAN0.", "r²SCAN had relaxed the crystal to 15.11 Å³ per atom.", "Band gap (r²SCAN0): none, so it is a metal."]}, "run_times": {"this_calculation": ["r²SCAN single point, 7 runs (8 atoms): from 7 s to 20 s (both of those: 756 k-points) on 4 vCPUs, summing to 74 s.", "r²SCAN relaxation (8 atoms, 320 k-points, 6 steps): 14 s on 4 vCPUs (Intel Xeon 6975P-C).", "r²SCAN0 single point, 3 runs (8 atoms, 108 k-points): from 75 s to 2.2 min (spin-polarised) on 16 vCPUs (AMD EPYC), summing to 5.7 min.", "r²SCAN0 relaxation (8 atoms, 108 k-points, 6 steps): 2.6 min on 16 vCPUs (AMD EPYC).", "Together these used 2.3 vCPU-hours."]}}